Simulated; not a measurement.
{"material": "amorphous Al₄₆Si₂₉B₁₄Ca₁₁ oxide", "family": "silicate glasses and oxynitrides", "design": {"base": "Al", "second": "Si", "second_percent": 29, "third": "B", "third_percent": 14, "fourth": "Ca", "fourth_percent": 11, "nitrogen": 0}, "nominal_atomic_percent": {"Al": 17.76, "B": 5.41, "Ca": 4.25, "O": 61.39, "Si": 11.2}, "method": "One cell of this glass, which learned potentials quenched from the melt and DFT then relaxed. One cell's values scatter about the glass's. Springs kept the hot anions from pairing. So fast a quench leaves more disorder than a real glass has, and the composition may really crystallise or unmix. VASP then calculated the cells in r²SCAN+rVV10 at one k-point, without spin. A cell counts as relaxed if no force is over 0.15 eV/Å. A learned potential proposes how the ions follow a strain or a field, and directions in which it slides are pinned. That can leave one cell's modulus a fifth too high. The moduli are Voigt's averages, an upper bound. Neighbours are counted within 1.32 times the cation's usual distance to its three nearest anions, and their means are over the cations. The mean bond length averages each kind of bond's median. The formation energy is from the elements' crystals and molecules, whose runs had their own cutoff and k-meshes, with no correction. The electrons' responses are plain r²SCAN's. The spectrum is of independent electrons on a finer mesh, with the empty bands raised by HSE06's shift. Tauc's line is fitted where α is 30,000 to 200,000 per cm, and no gap is given where it ends well below the cells' lowest transitions. The index is at 633 nm, from ε∞ in a finite field, with that spectrum's dispersion.", "check_against_measurements": {"summary": "Against measurements on dense films and bulk glasses of oxides and oxynitrides, this method's mean error, and its root-mean-square error in a change, were: density 1% low and 5% (45 cases); Young's modulus 18% low and 21% (29 cases); index 1% high and 3% (34 cases); dielectric constant κ 3% low and 37% (76 cases); Tauc gap 13% low and 23% (31 cases, and 1 with no value). Over amorphous materials of all sorts, they were 1% high and 2% for 50 bond lengths, and 1% high and 13% for 53 coordination numbers. No formation energy or thermal conductivity was compared.", "properties": {"density": {"bar": "met", "least_change_taken_as_resolved": "12%"}, "Young's modulus": {"bar": "missed, with an error in a change of 21% (23% among films), against a bar of 11% and 64% for predicting no change", "least_change_taken_as_resolved": "26%"}, "refractive index": {"bar": "missed, with an error in a change of 4.1% among films, against a bar of 3.5% and 19% for predicting no change", "least_change_taken_as_resolved": "7%"}, "dielectric constant κ": {"bar": "missed, with an error in a change of 37% (45% among films), against a bar of 15% and 90% for predicting no change", "least_change_taken_as_resolved": "45%"}, "Tauc gap": {"bar": "missed, with an error in a change of 23%, against a bar of 9% and 39% for predicting no change", "least_change_taken_as_resolved": "26%"}, "mean bond length": {"bar": "missed, with an error in a change of 2.7% among films, against a bar of 2% and 22% for predicting no change", "least_change_taken_as_resolved": "4%"}, "mean coordination number": {"bar": "missed, with an error in a change of 13% (15% among films), against a bar of 10% and 69% for predicting no change", "least_change_taken_as_resolved": "17%"}}}, "caution": "Some of these results are doubtful; see the notes after them.", "atoms_in_the_cell": {"Al": 17, "B": 5, "Ca": 4, "O": 59, "Si": 11}, "density_g_per_cm3": 2.45, "youngs_modulus_gpa": 65.772, "mean_coordination": 4.162, "mean_bond_length_angstrom": 1.791, "formation_energy_ev_per_atom": -3.051, "static_dielectric_constant": 6.351, "refractive_index": 1.541, "tauc_gap_ev": 6.6, "bulk_modulus_gpa": 52.864, "shear_modulus_gpa": 25.441, "electronic_dielectric_constant": 2.344, "hse06_gap_between_levels_at_gamma_ev": 5.878, "failures": [], "structure_from_the_learned_potential": {"cubic_cell_side_angstrom": 10.942, "positions_angstrom": {"Al": [[0.752, 7.842, 0.383], [2.706, 0.971, 9.294], [7.417, 4.398, 6.585], [1.792, 2.788, 0.398], [6.817, 8.072, 1.566], [5.698, 5.243, 4.011], [9.41, 9.716, 1.013], [8.354, 5.883, 3.079], [9.344, 2.076, 5.946], [3.782, 0.521, 1.345], [9.517, 6.347, 0.733], [2.666, 8.765, 8.73], [2.26, 9.566, 2.835], [0.768, 5.216, 2.077], [9.613, 10.729, 8.845], [6.68, 10.852, 2.027], [4.524, 5.639, 6.695]], "B": [[0.247, 0.763, 10.66], [6.781, 10.478, 9.426], [9.272, 2.204, 8.613], [1.345, 10.679, 5.094], [6.102, 7.896, 6.413]], "Ca": [[0.874, 1.833, 3.311], [6.639, 2.413, 3.349], [1.73, 7.476, 5.09], [5.452, 6.243, 9.447]], "O": [[10.066, 7.635, 5.773], [9.791, 10.31, 2.602], [4.14, 9.887, 0.633], [0.527, 5.579, 5.889], [8.823, 5.385, 6.314], [3.396, 2.274, 8.374], [7.68, 1.38, 1.259], [8.804, 9.711, 5.063], [7.464, 7.944, 6.556], [5.508, 8.573, 5.375], [3.486, 8.667, 3.737], [3.141, 10.364, 8.778], [9.199, 3.541, 8.511], [3.823, 7.873, 9.659], [9.925, 8.105, 0.534], [7.761, 2.807, 5.937], [6.464, 0.799, 9.95], [1.527, 8.628, 1.646], [7.203, 4.614, 3.405], [0.481, 6.117, 0.591], [3.946, 4.916, 8.192], [1.128, 8.274, 9.652], [0.432, 1.61, 0.745], [10.49, 6.725, 8.088], [9.727, 1.134, 4.512], [2.507, 0.314, 2.554], [5.972, 9.159, 2.756], [5.313, 7.131, 7.252], [1.927, 5.831, 3.294], [10.644, 3.162, 5.749], [7.976, 10.189, 8.913], [5.656, 7.681, 0.334], [8.955, 1.574, 9.793], [8.804, 5.527, 10.295], [8.147, 7.269, 4.103], [3.06, 1.529, 0.086], [2.026, 3.662, 4.798], [2.192, 3.926, 10.059], [1.617, 3.932, 7.49], [7.278, 3.371, 10.433], [5.886, 4.933, 5.787], [7.038, 4.861, 8.318], [7.635, 9.61, 1.053], [9.582, 1.314, 7.617], [9.932, 5.425, 2.423], [0.883, 0.929, 9.462], [1.18, 9.611, 4.392], [3.365, 5.834, 5.402], [10.412, 9.473, 7.975], [1.499, 0.875, 5.537], [7.913, 6.719, 1.574], [5.269, 0.97, 2.119], [5.817, 9.514, 9.461], [1.727, 8.163, 7.315], [5.404, 6.822, 3.397], [10.262, 10.624, 10.655], [7.442, 0.33, 3.572], [1.46, 3.623, 1.907], [4.317, 4.249, 3.534]], "Si": [[8.566, 8.164, 5.35], [0.992, 3.994, 6.037], [2.814, 3.745, 8.58], [7.532, 1.781, 10.676], [5.052, 8.334, 3.83], [2.94, 4.852, 4.124], [10.127, 6.214, 6.581], [8.953, 10.807, 3.885], [8.116, 4.393, 9.447], [4.785, 8.873, 10.538], [0.316, 8.161, 8.202]]}}, "structure_relaxed_by_dft": {"cubic_cell_side_angstrom": 10.93, "positions_angstrom": {"Al": [[0.751, 7.839, 0.377], [2.704, 0.969, 9.291], [7.406, 4.39, 6.559], [1.775, 2.784, 0.403], [6.806, 8.067, 1.564], [5.693, 5.236, 3.994], [9.391, 9.702, 0.998], [8.343, 5.871, 3.077], [9.333, 2.061, 5.928], [3.78, 0.527, 1.356], [9.506, 6.345, 0.733], [2.658, 8.753, 8.709], [2.25, 9.558, 2.84], [0.764, 5.217, 2.073], [9.604, 10.72, 8.826], [6.677, 10.848, 2.024], [4.521, 5.638, 6.691]], "B": [[0.238, 0.76, 10.652], [6.776, 10.462, 9.418], [9.281, 2.206, 8.599], [1.329, 10.662, 5.113], [6.099, 7.9, 6.414]], "Ca": [[0.858, 1.834, 3.306], [6.624, 2.39, 3.421], [1.717, 7.467, 5.075], [5.459, 6.248, 9.44]], "O": [[10.069, 7.62, 5.77], [9.788, 10.278, 2.588], [4.123, 9.881, 0.637], [0.535, 5.565, 5.883], [8.813, 5.373, 6.298], [3.405, 2.27, 8.384], [7.696, 1.379, 1.269], [8.821, 9.698, 5.061], [7.464, 7.95, 6.557], [5.503, 8.577, 5.373], [3.475, 8.66, 3.734], [3.135, 10.351, 8.765], [9.212, 3.546, 8.505], [3.81, 7.863, 9.647], [9.914, 8.097, 0.522], [7.753, 2.8, 5.908], [6.465, 0.797, 9.954], [1.518, 8.631, 1.641], [7.194, 4.597, 3.393], [0.486, 6.116, 0.585], [3.937, 4.916, 8.185], [1.124, 8.274, 9.637], [0.415, 1.608, 0.755], [10.478, 6.708, 8.085], [9.731, 1.129, 4.492], [2.503, 0.319, 2.566], [5.963, 9.157, 2.752], [5.307, 7.126, 7.247], [1.916, 5.834, 3.291], [10.631, 3.148, 5.733], [7.972, 10.172, 8.903], [5.643, 7.676, 0.335], [8.959, 1.568, 9.778], [8.792, 5.534, 10.281], [8.143, 7.256, 4.105], [3.041, 1.524, 0.098], [2.025, 3.652, 4.784], [2.165, 3.913, 10.049], [1.616, 3.909, 7.478], [7.287, 3.366, 10.408], [5.882, 4.944, 5.77], [7.034, 4.852, 8.291], [7.618, 9.605, 1.043], [9.577, 1.311, 7.598], [9.922, 5.423, 2.417], [0.883, 0.941, 9.455], [1.171, 9.603, 4.392], [3.355, 5.826, 5.403], [10.4, 9.465, 7.953], [1.481, 0.866, 5.569], [7.906, 6.719, 1.578], [5.268, 0.977, 2.123], [5.801, 9.506, 9.448], [1.724, 8.15, 7.297], [5.398, 6.819, 3.397], [10.247, 10.605, 10.636], [7.443, 0.313, 3.57], [1.448, 3.622, 1.909], [4.305, 4.256, 3.514]], "Si": [[8.567, 8.152, 5.352], [0.992, 3.978, 6.026], [2.81, 3.741, 8.574], [7.542, 1.781, 10.673], [5.046, 8.333, 3.832], [2.931, 4.853, 4.117], [10.12, 6.195, 6.575], [8.957, 10.783, 3.874], [8.116, 4.398, 9.426], [4.77, 8.867, 10.526], [0.309, 8.149, 8.186]]}}, "notes_on_the_results": {"known_limit": "Over the 6 cells of amorphous Al₄₆Si₂₉B₁₄Ca₁₁ oxide, 3 of the 32 B atoms have only two neighbours. The learned potential's fast quench often leaves such atoms, so boron's coordination here, and the properties that depend on it, needn't be a real glass's."}, "run_times": ["melt and quench on the learned potential PET-MAD-S 1.6 (with VASP's single points, to correct its pressure), 6 runs (96 to 101 atoms): 4,378 to 6,120 s each on 4 vCPUs (AMD EPYC, Intel Xeon).", "r²SCAN+rVV10 relaxation in VASP, 6 runs (96 to 101 atoms): 286 to 486 s each on 16 vCPUs (AMD EPYC, Intel Xeon).", "r²SCAN response to a field in VASP, 4 runs (96 to 101 atoms): 1,073 to 1,698 s each on 16 vCPUs (AMD EPYC).", "r²SCAN response to a field in VASP (again, by damped steps, as the Born charges had missed their sum rule), 2 runs (96 to 101 atoms): 1,973 to 2,256 s each on 16 vCPUs (AMD EPYC).", "r²SCAN+rVV10 force constants in VASP, 4 runs (96 to 101 atoms): 439 to 798 s each on 16 vCPUs (AMD EPYC).", "r²SCAN+rVV10 elastic constants in VASP, with no result: 1,570 s on 16 vCPUs (AMD EPYC).", "HSE06 levels in VASP, 4 runs (96 to 101 atoms): 103 to 265 s each on 16 vCPUs (AMD EPYC).", "r²SCAN optical spectrum in VASP, 4 runs (96 to 101 atoms): 411 to 645 s each on 16 vCPUs (AMD EPYC, Intel Xeon).", "r²SCAN+rVV10 elastic constants in VASP, 5 runs (96 to 101 atoms): 739 to 1,119 s each on 16 vCPUs (AMD EPYC, Intel Xeon)."]}